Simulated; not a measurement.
{"formula": "Y6Sc2Ag", "space_group": "P4_2/mnm", "property": "plasma frequency and Fermi velocity", "method": {"name": "r²SCAN", "program": "The DFT code and BoltzTraP2 26.3.1", "known_error": "In our tests on 28 metals, its plasma frequencies missed the measured ones by 13% in the median and were mostly too high, most of all in the magnets Fe and FeSn, at 1.7 and 2.6 times the measured."}, "notes": ["BoltzTraP2 interpolated the bands from 1142 irreducible k-points. The sums over the Fermi surface are at 300 K, without spin–orbit coupling. The plasma frequency is Drude's, unscreened. All electrons are taken to have one mean free path λ, which isn't calculated. Correlations that make electrons heavier are left out.", "These are the figures of the magnetic order that is given, and can change much with that order.", "The remaining notes are on the crystal's structure and ground state.", "r²SCAN can give a metal moments that are too large, or that the real one lacks, and can choose the wrong order."], "structure": {"cell": {"a": 10.011, "c": 5.313}, "sites": [["Y", "4f", 0.3788, 0.3788, 0], ["Y", "8i", 0.0401, 0.3126, 0], ["Sc", "4g", 0.2852, 0.7148, 0], ["Ag", "2a", 0, 0, 0]], "relaxed_in": "r²SCAN", "starting_structure": "a calculated one from the Alexandria database"}, "values": {"plasma_frequency_eV": 1.51, "rms_fermi_velocity_1e5_m_per_s": 1.54, "resistivity_times_mean_free_path_1e-16_ohm_m2": 35.5, "lowest_plasma_frequency_eV": 1.25, "highest_plasma_frequency_eV": 1.93, "resistivity_times_mean_free_path_along_best_axis_1e-16_ohm_m2": 23.3, "resistivity_times_mean_free_path_along_worst_axis_1e-16_ohm_m2": 48.3}, "ground_state": {"method": "r²SCAN", "program": "dft", "energy_above_hull_meV_per_atom": 102, "magnetic_order": "antiferromagnetic"}, "notes_on_the_results": {"notes": ["The plasma frequency is 1.25 eV in the ab plane and 1.93 along c, with a root mean square of 1.51. On their own k-mesh, these sums have 1.09 states per eV and atom at the Fermi level.", "The resistivity times λ is 48.3 × 10⁻¹⁶ Ω m² in the ab plane and 23.3 along c, with a harmonic mean of 35.5."]}, "run_times": {"this_property": ["r²SCAN single point with band energies, 10 runs (18 atoms, 160 k-points, spin-polarised): from 81 s (bands at 571 k-points) to 4.2 min (bands at 504 k-points) on 16 vCPUs, summing to 30 min.", "BoltzTraP2, band interpolation and Boltzmann transport, 5 runs (18 atoms, 28 bands): from 3 s (39 irreducible k-points) to 12 s (1,142 irreducible k-points) on 4 vCPUs (AMD EPYC), summing to 27 s.", "Together these used 7.9 vCPU-hours."]}}